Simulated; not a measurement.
{"formula": "LaHfTaN3", "space_group": "P2_1/m", "property": "relaxed structure and formation energy", "method": {"name": "r²SCAN", "program": "dft", "known_error": "On compounds other than oxides and halides in our tests, it missed measured formation enthalpies by 0.06 eV per atom and volumes by 1.6% on average. Its competing phases and elements may have used any of our builds. Put on one zero, their energies agreed within 0.13 meV per atom in nine of ten, but about one magnetic run in fifty ended in another state."}, "notes": ["A learned potential took the relaxation's first steps, and DFT finished it. No distortion of lower symmetry was looked for, except any that an order of spins or orbitals brings, so the crystal may be unstable against one.", "The values with spin–orbit coupling rest on a further run, with no atom moved. All the others leave it out.", "The hull is built from a list of measured and predicted phases of these elements, in the same method. Most of those were relaxed by a learned potential and then loosely by DFT, which in a few left the potential's cell as it was.", "In our tests the cohesive energies of 22 transition metals missed by 0.4 eV per atom on average, and a compound carries its elements' errors in proportion.", "The states at the Fermi level are averaged over about 0.1 eV.", "A label such as N1 counts that element's sites, in the structure's order.", "Our list of phases has no other structure of this formula, so none was compared."], "structure": {"cell": {"a": 5.768, "b": 3.3, "c": 8.555, "beta": 103.67}, "sites": [["La", "2e", 0.145, 0.25, 0.1907], ["Hf", "2e", 0.732, 0.25, 0.451], ["Ta", "2e", 0.3784, 0.25, 0.8601], ["N", "2e", 0.0675, 0.25, 0.6518], ["N", "2e", 0.5317, 0.25, 0.6478], ["N", "2e", 0.7332, 0.25, 0.0143]], "relaxed_in": "r²SCAN", "before_relaxation": {"source": "a calculated one from the Alexandria database", "space_group": "P2_1/m", "cell": {"a": 5.772, "b": 3.317, "c": 8.563, "beta": 103.31}, "sites": [["La", "2e", 0.1441, 0.25, 0.1908], ["Hf", "2e", 0.7325, 0.25, 0.4532], ["Ta", "2e", 0.3777, 0.25, 0.8604], ["N", "2e", 0.0674, 0.25, 0.6521], ["N", "2e", 0.5322, 0.25, 0.649], ["N", "2e", 0.7338, 0.25, 0.0152]]}}, "values": {"formation_energy_eV_per_atom": -1.6, "energy_above_hull_meV_per_atom": 63, "cohesive_energy_eV_per_atom": 7.04, "band_gap_eV": 0.0, "states_at_fermi_level_per_eV_per_atom": 0.28, "unenhanced_sommerfeld_coefficient_mJ_per_K2_per_mol_of_atoms": 0.66, "density_g_per_cm3": 11.34, "volume_Å3_per_atom": 13.19, "magnetic_order": "none", "formation_energy_with_spin_orbit_eV_per_atom": -1.597, "band_gap_with_spin_orbit_eV": 0.0, "states_at_fermi_level_with_spin_orbit_per_eV_per_atom": 0.28, "dimensions_of_bonding": 3, "is_polar": false, "nearest_neighbours_Å": {"Ta–N": 2.15, "Hf–N": 2.26, "La–N": 2.5}, "neighbours": {"La": "7 N at 2.50 to 2.63 Å, 4 La (2 at 3.30 and 2 at 3.69 Å), 5 Ta (2 at 3.32, 2 at 3.38 and 1 at 3.41 Å) and 4 Hf (2 at 3.41, 1 at 3.59 and 1 at 3.63 Å)", "Hf": "6 N (2 at 2.26, 2 at 2.27 and 2 at 2.31 Å), 2 Ta at 3.07 Å, 6 Hf (2 at 3.30, 2 at 3.41 and 2 at 3.43 Å) and 4 La (2 at 3.41, 1 at 3.59 and 1 at 3.63 Å) [HfN₆ trigonal prism]", "Ta": "5 N at 2.15 to 2.21 Å, 4 Ta (2 at 2.97 and 2 at 3.30 Å), 2 Hf at 3.07 Å and 5 La (2 at 3.32, 2 at 3.38 and 1 at 3.41 Å)", "N1": "1 Ta at 2.21 Å, 3 Hf (1 at 2.26 and 2 at 2.31 Å) and 2 La at 2.61 Å", "N2": "1 Ta at 2.20 Å, 3 Hf (1 at 2.26 and 2 at 2.27 Å) and 2 La at 2.63 Å", "N3": "3 Ta (2 at 2.15 and 1 at 2.16 Å) and 3 La (1 at 2.50 and 2 at 2.62 Å)"}, "lowest_mixture_of_other_formulas": [{"formula": "La3Ta2N6", "space_group": "I4/mmm", "share_of_atoms": 0.458, "formation_energy_eV_per_atom": -1.643, "structure_is_from": "the Materials Project"}, {"formula": "LaHf2N3", "space_group": "P-3m1", "share_of_atoms": 0.25, "formation_energy_eV_per_atom": -1.846, "structure_is_from": "OQMD"}, {"formula": "HfN", "space_group": "P6_3/mmc", "share_of_atoms": 0.167, "formation_energy_eV_per_atom": -1.918, "structure_is_from": "OQMD"}, {"formula": "Ta2N", "space_group": "P-31m", "share_of_atoms": 0.125, "formation_energy_eV_per_atom": -1.035, "structure_is_from": "the Materials Project"}], "energy_above_that_mixture_meV_per_atom": 63}, "notes_on_the_results": {"notes": ["Through its 7 N, La shares faces with 2 La, edges with 2 La, 4 Hf and 5 Ta, and corners with 4 Hf and 3 Ta. Through its 6 N, Hf shares edges with 4 La, 6 Hf and 2 Ta, and corners with 4 La and 2 Ta. Through its 5 N, Ta shares edges with 5 La, 2 Hf and 2 Ta, and corners with 3 La, 2 Hf and 2 Ta (Ta–N–Ta 100°).", "The formation energy is relative to double hcp La, hcp Hf, bcc Ta and N₂ molecules.", "The HfN in the mixture lies 39 meV per atom below a measured form, which is in space group Fm-3m (COD 1539063).", "No lower state came from starting with parallel or opposed spins.", "Its electrons could fill whole bands, but these overlap the next by at least 1.25 eV."]}, "run_times": {"relaxation_and_ground_state": ["The learned potential PET-MAD, first guess at the structure, which DFT may not use (12 atoms): 14 s on 4 vCPUs (AMD EPYC).", "r²SCAN single point, 5 runs (12 atoms): from 11 s (216 k-points, light settings) to 20 s (60 k-points, spin-polarised) on 4 vCPUs (AMD EPYC), summing to 74 s.", "r²SCAN single point, 9 runs: from 10 s (12 atoms, 210 k-points, spin-polarised, light settings) to 32 s (24 atoms, 108 k-points, spin-polarised, light settings) on 16 vCPUs (AMD EPYC), summing to 2.5 min.", "r²SCAN relaxation (12 atoms, 270 k-points, 6 steps): 16 s on 16 vCPUs (AMD EPYC).", "r²SCAN single point with band energies (12 atoms, 294 k-points, bands at 399 k-points): 16 s on 16 vCPUs (AMD EPYC).", "r²SCAN single point with density of states (12 atoms, 120 k-points, 960-point k-mesh for the density of states): 13 s on 16 vCPUs (AMD EPYC).", "r²SCAN+SOC single point with density of states (12 atoms, 120 k-points, 960-point k-mesh for the density of states): 47 s on 16 vCPUs (AMD EPYC).", "Together these used 70 vCPU-minutes."]}}